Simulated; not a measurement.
{"formula": "Y3Co2Si7", "space_group": "Amm2", "property": "Bader charges", "method": {"name": "r²SCAN, with Bader's analysis of the density", "program": "our DFT code", "known_error": "In our tests on over 100 crystals, our DFT code's and VASP's mean charges of an element differed by 0.01 e in the median, and by about 0.3 e at most, in perchlorates, where our DFT code's match a calculation with all the electrons."}, "notes": ["Sites are numbered by element in the order of the structure's list, and are given only where an element's atoms differ by 0.05 e or more.", "A Bader charge is not an oxidation state: in a salt it's usually smaller, and in an alloy it also counts how the atoms share the space.", "Our own script averages the atoms' charges, and gives any maximum of the density on a bond between two like atoms of a non-metal or metalloid to those atoms.", "Electrons between the atoms, as in an electride, count as an atom's unless the density has a maximum there.", "The remaining notes are on the crystal's structure and ground state.", "r²SCAN puts the magnetic metals Cr, Fe and Co too low in energy beside many of their compounds, so one that has been made can seem unstable, most of all where that element is among its competing phases."], "values": {"mean_charges_e": {"Y": 1.63, "Co": -1.1, "Si": -0.39}, "charges_of_unlike_sites_e": {"Y1": 1.66, "Y2": 1.67, "Y3": 1.57, "Si1": -0.69, "Si2": -0.19, "Si3": -0.02, "Si4": -0.14, "Si5": 0.03, "Si6": -0.83, "Si7": -0.86}, "mean_basin_volumes_Å3": {"Y": 14.4, "Co": 14.9, "Si": 17.9}}, "structure": {"cell": {"a": 4.04, "b": 3.988, "c": 24.656}, "sites": [["Y", "2a", 0, 0, 0], ["Y", "2a", 0, 0, 0.3688], ["Y", "2b", 0.5, 0, 0.6833], ["Co", "2b", 0.5, 0, 0.5548], ["Co", "2b", 0.5, 0, 0.8142], ["Si", "2a", 0, 0, 0.2033], ["Si", "2a", 0, 0, 0.5946], ["Si", "2a", 0, 0, 0.775], ["Si", "2b", 0.5, 0, 0.0942], ["Si", "2b", 0.5, 0, 0.2749], ["Si", "2b", 0.5, 0, 0.4636], ["Si", "2b", 0.5, 0, 0.9061]], "relaxed_in": "r²SCAN", "starting_structure": "a calculated one, made by putting other elements into a structure from the Materials Project or the Crystallography Open Database and relaxing it with the learned potential PET-OMat"}, "ground_state": {"method": "r²SCAN", "program": "our DFT code", "energy_above_hull_meV_per_atom": 44, "magnetic_order": "none"}, "run_times": {"this_property": ["Our DFT code, r²SCAN single point with Bader charges (12 atoms, 800 k-points): 44 s on 16 vCPUs (Intel Xeon)."]}}